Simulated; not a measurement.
{"formula": "SnSi2O6", "space_group": "C2/c", "property": "electric field gradients and quadrupole couplings", "method": {"name": "r²SCAN", "program": "dft", "known_error": "In our tests on 74 crystals, 83 quadrupole couplings of various elements lay typically 10% from the measured ones, and within 25% four times in five, though small ones can be far off."}, "notes": ["The gradients are for atoms at rest. Vzz is the tensor's principal value of largest size. A coupling is the size of eQVzz/h, for the isotope's tabulated quadrupole moment Q (Stone, IAEA, INDC(NDS)-0833, 2021). A site's number counts its element's sites in the structure's order.", "Spin–orbit coupling is left out, which can move the gradients at and beside Sn. In our tests it moved some heavy elements' by next to nothing, and Bi's in Bi₂Se₃ by over half.", "The remaining notes are on the crystal's structure and ground state.", "The gap in r²SCAN is typically 20 to 30% too narrow, by our tests."], "structure": {"cell": {"a": 9.703, "b": 8.918, "c": 5.355, "beta": 109.58}, "sites": [["Sn", "4e", 0, 0.1085, 0.25], ["Si", "8f", 0.1982, 0.4163, 0.2387], ["O", "8f", 0.1195, 0.0689, 0.6461], ["O", "8f", 0.143, 0.4934, 0.462], ["O", "8f", 0.1474, 0.2452, 0.1973]], "relaxed_in": "r²SCAN", "starting_structure": "a calculated one from the Materials Project"}, "values": {"sites": {"Sn": {"Vzz_1e21_V_per_m2": -4.86, "asymmetry": 0.77}, "Si": {"Vzz_1e21_V_per_m2": 2.84, "asymmetry": 0.46}, "O1": {"Vzz_1e21_V_per_m2": -8.86, "asymmetry": 0.26, "Vzz_axis": "at 77° to its shortest bond (to Si)", "isotope": "17O", "quadrupole_coupling_size_MHz": 5.48, "highest_NQR_line_MHz": 1.62}, "O2": {"Vzz_1e21_V_per_m2": 9.35, "asymmetry": 0.2, "Vzz_axis": "at 17° to its shortest bond (to Si)", "isotope": "17O", "quadrupole_coupling_size_MHz": 5.79, "highest_NQR_line_MHz": 1.72}, "O3": {"Vzz_1e21_V_per_m2": 9.89, "asymmetry": 0.29, "Vzz_axis": "at 26° to its shortest bond (to Si)", "isotope": "17O", "quadrupole_coupling_size_MHz": 6.12, "highest_NQR_line_MHz": 1.81}}}, "ground_state": {"method": "r²SCAN", "program": "dft", "energy_above_hull_meV_per_atom": 52, "magnetic_order": "none"}, "notes_on_the_results": {"notes": ["By Löwdin's projections, O1's p orbital along the axis of Vzz holds 1.86 electrons, and the two across it 1.64 each on average; O2's p orbital along the axis of Vzz holds 1.59 electrons, and the two across it 1.81 each on average; O3's p orbital along the axis of Vzz holds 1.56 electrons, and the two across it 1.81 each on average. These counts move charge from anions to cations, so they compare only between sites with like neighbours, and to about 0.03 electron. In our tests such counts followed large changes of a gradient, but not always those of about 10%."]}, "run_times": {"this_property": ["r²SCAN single point with electric field gradients (18 atoms, 175 k-points): 5 s on 16 vCPUs (AMD EPYC).", "r²SCAN single point (18 atoms, 175 k-points): 7 s on 16 vCPUs (AMD EPYC).", "Together these used 3.2 vCPU-minutes."]}}